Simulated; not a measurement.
{"material": "amorphous Hf₅₈Sr₃₁Ta₁₁ oxide", "nominal_atomic_percent": {"Hf": 21.13, "O": 63.57, "Sr": 11.29, "Ta": 4.01}, "how_its_cells_were_made": "The learned potential PET-MAD-S 1.6 cooled 6 melts of about 99 atoms (starting temperature 4300 to 4500 K) at 94 to 99 K/ps, with its pressure corrected to DFT's, to 45% of their starting temperature, and then to 300 K in a few ps. VASP, in r²SCAN+rVV10 without spin, then relaxed each glass's atoms and volume at 0 K. Springs kept the hot anions from pairing. So fast a quench leaves more disorder than a real glass has, and the composition may really crystallise or unmix.", "cell": "Number 2 of 6. One cell's values scatter about the glass's.", "atoms_in_the_cell": {"Hf": 21, "O": 63, "Sr": 11, "Ta": 4}, "structure": {"method": "A learned potential's quench, last relaxed in r²SCAN+rVV10 by our DFT code.", "cubic_cell_side_angstrom": 11.171, "positions_angstrom": {"Hf": [[1.08, 0.27, 7.92], [9.13, 10.6, 3.14], [0.4, 0.79, 4.71], [2.41, 8.79, 5.33], [4.28, 6.4, 1.35], [9.78, 9.15, 6.06], [3.73, 5.79, 9.35], [9.05, 7.49, 2.4], [5.33, 3.52, 1.41], [6.37, 1.07, 2.99], [2.72, 3.42, 3.24], [7.69, 3.66, 4.38], [4.57, 0.88, 8.88], [2.73, 2.93, 10.45], [3.29, 9.0, 10.12], [7.6, 0.44, 6.24], [4.32, 5.71, 5.39], [9.91, 3.18, 6.49], [5.69, 9.05, 3.82], [7.52, 6.55, 5.08], [1.03, 8.23, 8.1]], "O": [[0.53, 7.92, 6.12], [0.31, 1.8, 6.5], [7.39, 7.91, 3.59], [7.99, 9.76, 6.89], [2.38, 7.28, 9.42], [7.72, 10.72, 10.69], [10.63, 0.58, 9.25], [1.71, 9.89, 9.19], [8.73, 5.67, 3.65], [9.83, 8.79, 4.01], [9.58, 2.84, 4.51], [9.43, 4.77, 0.43], [8.26, 4.55, 6.26], [4.28, 5.59, 7.41], [4.95, 7.87, 2.42], [3.35, 0.98, 10.49], [1.35, 2.11, 8.99], [3.03, 0.72, 7.55], [0.38, 9.5, 0.72], [10.86, 7.39, 9.31], [4.86, 10.0, 9.49], [2.96, 8.55, 7.22], [9.23, 1.99, 11.03], [11.05, 7.17, 2.12], [2.31, 6.79, 1.18], [4.64, 2.13, 3.17], [6.17, 5.48, 1.25], [2.83, 6.88, 4.75], [4.17, 4.63, 11.01], [3.16, 2.83, 1.28], [4.14, 4.87, 2.68], [4.64, 7.31, 10.58], [1.73, 9.31, 3.39], [6.16, 4.96, 4.86], [4.19, 2.93, 8.84], [4.22, 9.75, 5.02], [7.18, 10.64, 4.23], [3.33, 3.96, 5.17], [6.91, 3.48, 11.05], [5.75, 0.39, 7.06], [7.47, 5.63, 9.37], [8.09, 7.13, 0.64], [9.63, 11.11, 5.25], [1.34, 10.6, 5.81], [8.11, 0.85, 2.0], [8.8, 9.35, 1.65], [6.79, 1.92, 4.91], [8.85, 7.35, 6.28], [6.48, 1.47, 9.44], [10.76, 0.53, 2.89], [8.43, 1.91, 7.21], [10.84, 9.76, 7.7], [2.06, 1.57, 3.92], [7.03, 3.21, 2.58], [0.01, 4.7, 6.49], [10.01, 3.58, 8.66], [0.97, 4.18, 3.01], [3.01, 9.3, 0.83], [2.09, 4.69, 9.41], [5.77, 1.46, 0.95], [5.68, 7.45, 5.46], [5.39, 10.5, 2.44], [0.67, 3.06, 0.06]], "Sr": [[0.26, 5.98, 4.47], [9.87, 9.64, 10.23], [4.05, 1.07, 5.41], [10.19, 2.91, 2.04], [9.52, 5.93, 8.05], [5.48, 9.08, 7.29], [6.68, 3.55, 8.25], [6.4, 9.02, 0.49], [3.24, 0.38, 1.73], [0.48, 5.73, 11.1], [2.09, 3.61, 7.22]], "Ta": [[7.7, 5.29, 0.02], [7.41, 1.31, 11.07], [10.72, 2.35, 9.85], [1.39, 8.45, 1.77]]}}, "density": {"method": "The volume that VASP's r²SCAN+rVV10 gave after the learned potential's quench.", "known_error": "It was 4% from the measured density (root mean square) in 45 oxide glasses and dense films.", "g_per_cm3": 7.68}, "thermal_conductivity": {"method": "Calculated by the harmonic theory of Allen and Feldman, in r²SCAN+rVV10 without spin, by our plane-wave PAW DFT code. That relaxed the cell's atoms again at its volume, to 0.003 eV/Å, and found its force constants by perturbation theory, at 500 eV and Γ. They were interpolated to 4×4×4 wavevectors, with the long-ranged forces of the Born charges. A mode's diffusivity sums its couplings to the others by the heat flux, and we gave that sum's delta function a Gaussian's standard deviation of 1 meV, which is four spacings of the lower half of the modes. The modes have Bose–Einstein statistics, and the structure is frozen at every temperature. Anharmonicity, the long free paths of sound waves, any electrons' heat and a film's interfaces are left out.", "known_error": "It usually reads low, and it failed its check on films. For about 55 bulk oxide glasses at room temperature, it gave a median 0.8 of the measured value, and 0.65 to 1.1 for eight in ten. About a quarter of those were measured as diffusivities, which we multiplied by our own heat capacities. For 19 oxide and nitride films the median was 0.8 too, but that range was 0.5 to 1.6, and it predicted the changes between one laboratory's films no better than assuming none. In–Zn and In–Ga–Zn oxides read 0.45 to 0.75, and no oxide of Hf or Zr could be checked. Other temperatures are nearly unchecked, and the cold values can be much lower still, as Si₃N₄'s was at 100 K.", "at_300_k_w_per_m_k": 0.697, "along_x_y_and_z_at_300_k_w_per_m_k": [0.714, 0.728, 0.648], "by_temperature_w_per_m_k": {"100 K": 0.376, "150 K": 0.498, "200 K": 0.587, "250 K": 0.651, "300 K": 0.697, "400 K": 0.754, "500 K": 0.785, "600 K": 0.804}}, "dielectric_response": {"method": "Perturbation theory in r²SCAN+rVV10 by our DFT code, on a shifted 2×2×2 mesh, with the ions' part from the harmonic modes at Γ. One soft mode can dominate that part in a cell.", "known_error": "These weren't themselves checked against measurements. In 356 oxide cells both constants were a median 2% above those of a method in VASP, whose static constant erred by about 25% against measured oxides. That one was 1.6 to 1.8 times too high for five of nine films with much La or Zr, and only 0.4 to 0.6 of the four highest measured constants, those of Nb₂O₅, SrTa₂O₆, LaLuO₃ and a bismuth borate.", "electronic_dielectric_constant": 3.85, "static_dielectric_constant": 16.5, "mean_born_charges_e": {"Hf": 4.75, "O": -2.37, "Sr": 2.61, "Ta": 5.18}}, "run_times": ["r²SCAN+rVV10 relaxation, perturbation theory with a field and Allen–Feldman sums in our DFT code (99 atoms): 1,123 s on 16 vCPUs (AMD EPYC)."]}